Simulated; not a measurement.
{"formula": "SrSO4", "space_group": "Pnma", "property": "point defect", "of": {"defect": "Ba on Sr's site"}, "method": {"name": "r²SCAN supercell at one k-point, searched from several starting structures in PBEsol, relaxed in VASP, given its energies by single points in our DFT code, corrected for its size, and set against HSE06's band edges", "program": "VASP 6.6.1 for the supercells' structures, with our DFT code for their energies, our DFT code for the band edges and the permittivity, and pydefect 0.10.1 for the correction", "known_error": "This sort of defect wasn't checked systematically, but donors' levels deeper than 0.1 eV were 0.4 eV from measured ones on average, and anion vacancies' 0.6 eV; formation energies were 0.5 eV off for Schottky and Frenkel pairs, nearly all in halides, and a like calculation of neutral oxygen vacancies was 0.8 eV off. All those tests but the oxygen vacancies' had VASP's energies for the supercells, and not our DFT code's. The cells weren't relaxed again in our DFT code, which would usually change the energies only slightly."}, "notes": ["Charges from +2 to −2 were calculated, in a supercell of 96 atoms whose images lie 10.8 Å apart. There, at one mean-value k-point, away from Γ, VASP relaxed 17 defect structures with PBEsol, and then, with r²SCAN, the best at each charge that the defect held. A relaxation stops, often at its first step in the second functional, once it is predicted to gain under 4 meV more in the first or 8 meV in the second, and that gain is counted. One that runs out of steps may have up to 50 meV left. The size correction (after Kumagai and Oba) uses a static permittivity of 8 to 38 by axis.", "The remaining notes are on the crystal's structure and ground state.", "The gap in r²SCAN is typically 20 to 30% too narrow, by our tests."], "caution": "Some of these results are doubtful; see the notes after them.", "structure": {"cell": {"a": 8.361, "b": 5.353, "c": 6.883}, "sites": [["Sr", "4c", 0.1838, 0.25, 0.1572], ["S", "4c", 0.0629, 0.25, 0.6842], ["O", "4c", 0.1952, 0.25, 0.542], ["O", "4c", 0.4057, 0.25, 0.9095], ["O", "8d", 0.0781, 0.0249, 0.8104]], "relaxed_in": "r²SCAN", "starting_structure": "a measured one from the Crystallography Open Database"}, "values": {"host_band_gap_eV": 8.09, "stable_charges": [0, -2], "transition_levels": [{"charges": "0/-2", "above_valence_band_eV": 6.31, "below_conduction_band_eV": 1.78}], "formation_energy_with_fermi_level_at_valence_band_top_eV": {"0": 0.13, "-2": 12.76}, "formation_energy_with_fermi_level_in_mid_gap_eV": 0.13, "growth_for_these_energies": {"favours_the_defect": "most", "chemical_potentials_from_elements_at_0_K_eV": {"Ba": -5.04, "Sr": -4.85}, "in_equilibrium_with": ["solid BaSO₄ from the Materials Project"]}}, "ground_state": {"method": "r²SCAN", "program": "our DFT code", "energy_above_hull_meV_per_atom": 0, "magnetic_order": "none"}, "notes_on_the_results": {"notes": ["Aligned by the mean electrostatic potential, HSE06's valence-band top lies 0.84 eV below r²SCAN's, and its conduction-band bottom 0.30 eV above r²SCAN's, whose gap is 6.96 eV with the supercell's settings. Unless it is said below, a deep level stays put while those edges move, so its depth changes by that edge's shift.", "The formation energies and levels are from single points in our DFT code with r²SCAN, at the same k-point, on the structures that VASP relaxed: the perfect cell's and the defect's at charges of 0, −1 and −2, and also as the trapped hole distorts it. The elements' energies are our DFT code's too, as the chemical potentials are. The structures, the spins, the orbitals that decide which states count and the relaxation that follows a capture are VASP's. So are r²SCAN's own gap and band edges above, and the energy by which the perfect crystal traps a carrier, which therefore compares only roughly with the energies here.", "The level (0/−2) takes more than one electron at once (negative U), and there the charge −1 lies 1.02 eV higher.", "At a charge of 0, it has 12 O at 2.70 to 3.21 Å, where Sr had 11 O at 2.52 to 3.28 Å. At a charge of −2, it has 7 O at 2.49 to 3.03 Å, where Sr had 10 O at 2.52 to 2.97 Å (of which 4 O are now 3.10 to 3.97 Å away), and lies 0.4 Å off the site, and one O atom has moved 1.1 Å away from the defect's site. At a charge of +1 the defect has the localised hole. It is shared by two O, which close from 2.42 to 2.23 Å and hold 57% and 30% of its orbital.", "The following capture's numbers are only for information, and aren't settled, since the energy of one of its two charges isn't. At a charge of +1 the defect can capture an electron from the conduction-band bottom, which frees 6.99 eV. The atoms then move, by 5.1 amu^½ Å in mass-weighted distance, and give 1.64 eV to phonons, so the emission peaks at 5.35 eV. Of that relaxation, 0.55 eV is the correction for the cell's size, mostly for the ions' polarisation beyond it. The motion and its forces are only those within the cell. By the forces that set off that motion, the phonons' mean energy is 77 meV, and so the Huang–Rhys factor is 21. That makes the band 0.84 eV wide at half its height in the cold, and 0.88 eV at 300 K. The two states' parabolas cross 4.4 eV up, which is the classical barrier to capture without light. Any error in HSE06's gap passes into these energies.", "A hole traps itself beside it by 1.11 eV, and in the perfect crystal by 1.08 eV, both by VASP, so the defect hardly binds it, and the energy and levels at a charge of +1 aren't counted.", "These numbers aren't settled, and are only for information. With the Fermi level at the valence-band top, the formation energy came out at −0.97 eV at a charge of +1. A localised carrier's energy is from an orbital of the distorted cell without it, and moves with its band edge from r²SCAN to HSE06. Counted from the valence-band top, the runs put the level (+1/0) at 1.10 eV.", "With the Fermi level at the valence-band top, the formation energy is 7.46 eV at a charge of −1. By these runs that charge is never stable.", "O₂ is taken as no richer than at 1000 K and 1 bar, and all else is at 0 K. With the Fermi level less than 1.72 eV below the conduction-band bottom its energy is below zero, so it would form until it had pushed the Fermi level back.", "By this method, the last electron at a charge of −2 is bound hardly more deeply, if at all, than one that traps itself in the perfect crystal, which gains 1.93 eV with its self-interaction avoided. So it may belong or pass to the host, and that charge may not be stable. An electron that might trap itself beside it wasn't sought. This Ba has its usual valence at a charge of 0, so at −2 the last electrons may be trapped on the host's atoms beside it. Only the nearest neighbours are listed, so longer bonds may be left out. HSE06 often makes so wide a gap too narrow, by a few tenths of an eV or, in the widest, by over 2 eV, so levels may lie further from one edge or both than is given, and one just inside the true gap may be missed. The edges' error also passes into the formation energies of charged states, and of those with a shallow or localised carrier.", "Another form of this crystal is 2 meV per atom lower, so this one may be unstable to a distortion that this supercell can't hold."]}, "run_times": {"this_property": ["Our DFT code, r²SCAN single point (24 atoms, 36 k-points): 10 s on 4 vCPUs (AMD EPYC).", "Our DFT code, HSE06 single point with band energies (24 atoms, 24 k-points, bands at 3 k-points): 70 s on 16 vCPUs (AMD EPYC).", "Our DFT code, r²SCAN single point with band energies (24 atoms, 90 k-points, bands at 4 k-points): 19 s on 4 vCPUs (AMD EPYC).", "Our DFT code, r²SCAN DFPT Γ-point phonons, permittivity and Born charges with their ground state (24 atoms, 36 k-points, further k-points of its own for the field's response): 47 s on 16 vCPUs (AMD EPYC).", "pydefect, finite-size charge corrections, 23 runs: 2 to 6 s each on 4 vCPUs, summing to 74 s.", "Our DFT code, r²SCAN single point, 5 runs (96 atoms, 1 k-point): from 50 s to 2.4 min (spin-polarised, charged cell) on 4 vCPUs (Intel Xeon), summing to 6.4 min.", "Our DFT code, r²SCAN single point with band energies (24 atoms, 90 k-points, bands at 14 k-points): 47 s on 4 vCPUs (Intel Xeon).", "Its runs, timed or not, include those on the perfect crystal, and any on an element, but not those behind its hull of competing phases."]}}